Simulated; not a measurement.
{"formula": "Y6Fe2Sb", "space_group": "Immm", "property": "relaxed structure and formation energy", "method": {"name": "r²SCAN", "program": "dft", "known_error": "On magnetic metals in our tests, it missed measured formation enthalpies by 0.08 eV per atom and volumes by 2% on average. Its competing phases and elements may have used any of our builds. Put on one zero, their energies agreed within 0.13 meV per atom in nine of ten, but about one magnetic run in fifty ended in another state."}, "notes": ["A learned potential took the relaxation's first steps, and DFT finished it. No distortion of lower symmetry was looked for, except any that an order of spins or orbitals brings, so the crystal may be unstable against one.", "The values with spin–orbit coupling rest on a further run, with no atom moved and the spins started along c. All the others leave it out.", "The hull is built from a list of measured and predicted phases of these elements, in the same method. Most of those were relaxed by a learned potential and then loosely by DFT, which in a few left the potential's cell as it was.", "In our tests the cohesive energies of 22 transition metals missed by 0.4 eV per atom on average, and a compound carries its elements' errors in proportion.", "The states at the Fermi level are averaged over about 0.1 eV.", "A label such as Y1 counts that element's sites, in the structure's order.", "Our list of phases has no other structure of this formula, so none was compared.", "r²SCAN puts the magnetic metals Cr, Fe and Co too low in energy beside many of their compounds, so one that has been made can seem unstable, most of all where that element is among its competing phases. In our tests, the formation energies of CoSb, Co₂P, Zr₂Co, HfCo₂, FeGe, FeSi and Cr₃Si lay about 0.1 to 0.2 eV per atom above measured ones, but those of Pt's alloys with Cr or Fe (CrPt₃, FePt, FePt₃ and Fe₃Pt) lay about as far below.", "r²SCAN can give a metal moments that are too large, or that the real one lacks, and can choose the wrong order."], "structure": {"cell": {"a": 9.74, "b": 9.651, "c": 10.147}, "sites": [["Y", "8l", 0, 0.1998, 0.1848], ["Y", "8m", 0.2875, 0, 0.2304], ["Y", "8n", 0.3156, 0.2832, 0], ["Fe", "4e", 0.1149, 0, 0], ["Fe", "4i", 0, 0, 0.3919], ["Sb", "2b", 0, 0.5, 0.5], ["Sb", "2d", 0.5, 0, 0.5]], "relaxed_in": "r²SCAN", "before_relaxation": {"source": "a calculated one from the Alexandria database", "space_group": "Immm", "cell": {"a": 9.602, "b": 9.611, "c": 10.042}, "sites": [["Y", "8l", 0, 0.1975, 0.1854], ["Y", "8m", 0.2842, 0, 0.231], ["Y", "8n", 0.3141, 0.284, 0], ["Fe", "4e", 0.112, 0, 0], ["Fe", "4i", 0, 0, 0.3933], ["Sb", "2b", 0, 0.5, 0.5], ["Sb", "2d", 0.5, 0, 0.5]]}}, "values": {"formation_energy_eV_per_atom": -0.238, "energy_above_hull_meV_per_atom": 100, "cohesive_energy_eV_per_atom": 4.3, "band_gap_eV": 0.0, "states_at_fermi_level_per_eV_per_atom": 0.62, "unenhanced_sommerfeld_coefficient_mJ_per_K2_per_mol_of_atoms": 1.46, "density_g_per_cm3": 5.34, "volume_Å3_per_atom": 26.49, "magnetic_order": "ferromagnetic", "kind_of_order_is_decided_in_this_method": true, "net_moment_μB_per_formula_unit": 1.83, "formation_energy_with_spin_orbit_eV_per_atom": -0.238, "band_gap_with_spin_orbit_eV": 0.0, "states_at_fermi_level_with_spin_orbit_per_eV_per_atom": 0.61, "dimensions_of_bonding": 3, "is_polar": false, "nearest_neighbours_Å": {"Fe–Fe": 2.19, "Y–Fe": 2.85, "Y–Sb": 3.12}, "neighbours": {"Y1": "3 Fe (1 at 2.85 and 2 at 2.91 Å), 10 Y at 3.43 to 3.86 Å and 1 Sb at 3.45 Å", "Y2": "2 Fe at 2.88 and 3.24 Å, 2 Sb at 3.12 and 3.43 Å and 8 Y at 3.43 to 3.66 Å", "Y3": "3 Fe (2 at 2.97 and 1 at 3.36 Å), 2 Sb at 3.27 and 3.72 Å and 9 Y at 3.59 to 3.69 Å", "Fe1": "1 Fe at 2.24 Å and 8 Y (2 at 2.88, 4 at 2.91 and 2 at 3.36 Å)", "Fe2": "1 Fe at 2.19 Å and 8 Y (2 at 2.85, 4 at 2.97 and 2 at 3.24 Å)", "Sb1": "8 Y (4 at 3.12 and 4 at 3.27 Å)", "Sb2": "12 Y (4 at 3.43, 4 at 3.45 and 4 at 3.72 Å) [icosahedron]"}, "shortest_distances_of_other_pairs_Å": {"Fe–Sb": 3.75}, "lowest_mixture_of_other_formulas": [{"formula": "Y", "share_of_atoms": 0.407}, {"formula": "Y6Fe13Sb", "space_group": "I4/mcm", "share_of_atoms": 0.342, "formation_energy_eV_per_atom": -0.187, "structure_is_by_analogy": true}, {"formula": "Y5Sb3", "space_group": "P6_3/mcm", "share_of_atoms": 0.251, "formation_energy_eV_per_atom": -1.094, "structure_is_from": "the Materials Project"}], "energy_above_that_mixture_meV_per_atom": 100}, "notes_on_the_results": {"notes": ["The formation energy is relative to hcp Y (ferromagnetic in r²SCAN, unlike the real metal; the moments lower that metal by about 40 meV per Y atom), ferromagnetic bcc Fe and rhombohedral Sb."]}, "run_times": {"relaxation_and_ground_state": ["The learned potential PET-OMat, first guess at the structure, which DFT may not use (18 atoms): 10 s on 4 vCPUs (AMD EPYC).", "r²SCAN single point, 2 runs (18 atoms): 25 s (96 k-points, light settings) and 32 s (3×3×3 k-mesh, spin-polarised) on 4 vCPUs (Intel Xeon).", "r²SCAN single point, 26 runs (spin-polarised): from 11 s (18 atoms, 96 k-points, light settings) to 4.0 min (36 atoms, 96 k-points) on 16 vCPUs, summing to 33 min.", "r²SCAN relaxation, 2 runs (spin-polarised): 1.8 min (18 atoms, 96 k-points, 7 steps) and 1.8 min (36 atoms, 48 k-points, 5 steps) on 16 vCPUs (Intel Xeon).", "r²SCAN single point with band energies (18 atoms, 192 k-points, bands at 107 k-points, spin-polarised): 2.9 min on 16 vCPUs (Intel Xeon).", "r²SCAN single point with density of states (18 atoms, 45 k-points, 360-point k-mesh for the density of states, spin-polarised): 34 s on 16 vCPUs (AMD EPYC).", "r²SCAN+SOC single point with density of states (18 atoms, 45 k-points, 360-point k-mesh for the density of states): 60 s on 16 vCPUs (AMD EPYC).", "Together these used 11 vCPU-hours."]}}